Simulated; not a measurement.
{"formula": "C8H6O6Pb", "space_group": "P-1", "property": "phonon spectrum", "method": {"name": "harmonic phonons by finite displacements in r²SCAN+rVV10", "program": "The DFT code for the forces and phonopy 4.13 for the interpolation, with our own scripts for the force constants and sums", "known_error": "In our tests of r²SCAN on insulators without moments, the highest optical frequency at Γ, without any longitudinal shift, was typically 1.3% from the measured one (91 crystals) and the entropy at 298 K 1.2% (62), with nine in ten within about 6 and 4%, but one soft polar mode was 30% too low."}, "notes": ["The force constants are from frozen waves at 8 distinct wavevectors, on a superlattice that is at least 13 Å across.", "The LO–TO splitting is from Born charges and ε∞ found by perturbation theory with r²SCAN.", "The optical frequencies at Γ are without the shift of the longitudinal modes.", "The sums over the modes are given whether or not the crystal survives to each temperature, and leave out anharmonicity and thermal expansion.", "An instability between the calculated wavevectors could be missed, as could a weak one to a uniform strain.", "The Debye temperature is that of a Debye spectrum with the same mean frequency, and can lie far from the usual one, which rests on the sound waves.", "The dispersion's lines are in the reciprocal axes of the conventional cell, and run from Γ up to the wave that doubles the primitive cell. A point with * is interpolated, which is least sure for the lowest branches, and can make a real mode imaginary. At ζ = 0 the longitudinal modes have their shift for that direction. Only the lowest and the highest modes are listed, and … stands for the rest.", "Wavevectors q are in the reciprocal axes of the conventional cell.", "The vibrations are calculated without spin–orbit coupling, which can shift them with such heavy atoms.", "The remaining notes are on the crystal's structure and ground state.", "The gap in r²SCAN+rVV10 is typically 20 to 30% too narrow, by our tests."], "structure": {"cell": {"a": 6.567, "b": 7.854, "c": 8.141, "alpha": 79.14, "beta": 82.37, "gamma": 85.77}, "sites": [["Pb", "2i", 0.0583, 0.0881, 0.2128], ["H", "2i", 0.1621, 0.5801, 0.6995], ["H", "2i", 0.2514, 0.5712, 0.9398], ["H", "2i", 0.2617, 0.7234, 0.0425], ["H", "2i", 0.3545, 0.0674, 0.608], ["H", "2i", 0.3665, 0.4967, 0.1978], ["H", "2i", 0.4684, 0.7807, 0.8095], ["C", "2i", 0.2161, 0.7471, 0.3795], ["C", "2i", 0.2133, 0.2486, 0.8586], ["C", "2i", 0.219, 0.493, 0.6139], ["C", "2i", 0.2505, 0.3164, 0.6742], ["C", "2i", 0.2575, 0.5585, 0.4426], ["C", "2i", 0.3212, 0.2041, 0.563], ["C", "2i", 0.331, 0.4472, 0.3312], ["C", "2i", 0.3637, 0.2707, 0.3918], ["O", "2i", 0.1579, 0.8471, 0.4814], ["O", "2i", 0.1779, 0.0874, 0.9077], ["O", "2i", 0.2162, 0.348, 0.9622], ["O", "2i", 0.2365, 0.802, 0.2202], ["O", "2i", 0.2701, 0.6963, 0.928], ["O", "2i", 0.4337, 0.1587, 0.2851]], "relaxed_in": "r²SCAN+rVV10", "starting_structure": "a measured one from the Crystallography Open Database"}, "values": {"has_imaginary_modes": false, "highest_frequency_cm-1": 3388, "optical_frequencies_at_gamma_cm-1": [47, 61, 74, 76, 84, 93, 96, 97, 107, 112, 124, 124, 129, 131, 141, 151, 151, 162, 168, 171, 181, 188, 192, 205, 222, 236, 236, 251, 253, 266, 266, 286, 291, 326, 334, 387, 387, 404, 404, 456, 458, 464, 468, 501, 503, 549, 553, 574, 575, 620, 626, 689, 692, 733, 737, 748, 749, 755, 771, 781, 785, 800, 806, 813, 820, 822, 832, 892, 898, 910, 913, 925, 925, 939, 940, 951, 953, 998, 1001, 1019, 1021, 1128, 1129, 1146, 1150, 1259, 1266, 1280, 1289, 1355, 1358, 1378, 1380, 1398, 1401, 1426, 1431, 1465, 1472, 1520, 1531, 1546, 1553, 1554, 1558, 1622, 1623, 1639, 1642, 1667, 1670, 2967, 2968, 3188, 3190, 3203, 3203, 3224, 3224, 3278, 3279, 3360, 3369], "highest_longitudinal_frequency_at_gamma_cm-1": 3388, "frequencies_at_zone_boundary_cm-1": {"q = (0, 0, 1/2)": [26, 35, 49, 53, 69, 70, 84, 87, 90, 95, 108, 112, 115, 118, 124, 125, 129, 142, 147, 151, 166, 169, 170, 191, 193, 210, 212, 215, 219, 221, 251, 252, 270, 282, 282, 296, 330, 336, 382, 395, 398, 402, 457, 459, 464, 467, 499, 500, 550, 553, 575, 575, 625, 627, 691, 694, 727, 734, 754, 759, 762, 768, 781, 785, 804, 804, 814, 815, 819, 825, 891, 900, 909, 910, 924, 924, 939, 942, 956, 956, 998, 1001, 1019, 1021, 1130, 1130, 1147, 1151, 1257, 1264, 1281, 1288, 1359, 1360, 1377, 1391, 1399, 1403, 1429, 1432, 1464, 1471, 1526, 1527, 1549, 1560, 1560, 1569, 1622, 1623, 1639, 1641, 1668, 1674, 2970, 2985, 3188, 3190, 3203, 3203, 3224, 3224, 3279, 3296, 3360, 3370], "q = (0, 1/2, 0)": [28, 45, 46, 58, 64, 71, 73, 93, 93, 103, 106, 108, 114, 118, 125, 125, 130, 146, 146, 151, 171, 172, 179, 180, 191, 200, 203, 216, 230, 240, 253, 257, 266, 269, 282, 291, 327, 338, 388, 389, 398, 399, 458, 458, 461, 468, 503, 504, 547, 555, 574, 575, 620, 627, 689, 692, 738, 743, 749, 750, 760, 770, 780, 786, 800, 806, 811, 818, 822, 832, 892, 899, 908, 911, 925, 925, 939, 940, 955, 955, 998, 1001, 1019, 1020, 1128, 1129, 1146, 1151, 1260, 1267, 1278, 1291, 1357, 1362, 1380, 1389, 1405, 1405, 1426, 1427, 1464, 1472, 1528, 1531, 1552, 1554, 1562, 1565, 1618, 1627, 1639, 1641, 1667, 1672, 2966, 2970, 3188, 3190, 3203, 3203, 3224, 3224, 3275, 3284, 3361, 3386], "q = (1/2, 0, 0)": [31, 42, 45, 49, 54, 66, 84, 90, 92, 98, 114, 118, 121, 124, 129, 133, 138, 145, 145, 151, 162, 167, 171, 181, 186, 190, 213, 220, 228, 237, 249, 257, 262, 264, 284, 293, 328, 337, 382, 390, 402, 406, 457, 458, 465, 468, 502, 503, 552, 552, 574, 575, 622, 625, 688, 694, 735, 736, 747, 751, 768, 773, 782, 783, 803, 805, 814, 815, 824, 828, 899, 901, 911, 922, 925, 926, 941, 943, 952, 952, 999, 1000, 1019, 1021, 1128, 1128, 1146, 1150, 1260, 1266, 1282, 1285, 1355, 1358, 1377, 1381, 1395, 1408, 1425, 1430, 1467, 1469, 1525, 1529, 1542, 1553, 1556, 1558, 1621, 1623, 1640, 1642, 1668, 1669, 2968, 2999, 3188, 3190, 3203, 3203, 3224, 3224, 3276, 3282, 3364, 3364], "q = (0, 1/2, 1/2)": [31, 39, 56, 58, 58, 71, 81, 82, 92, 97, 101, 107, 115, 122, 125, 126, 136, 137, 147, 151, 171, 173, 176, 184, 195, 207, 209, 216, 219, 219, 239, 254, 266, 277, 288, 299, 334, 336, 381, 389, 402, 404, 458, 459, 460, 468, 501, 501, 548, 555, 573, 576, 626, 628, 690, 694, 726, 731, 754, 757, 759, 767, 781, 784, 803, 807, 819, 822, 824, 826, 893, 897, 910, 911, 924, 924, 939, 940, 954, 954, 997, 1001, 1020, 1021, 1128, 1130, 1148, 1151, 1258, 1264, 1279, 1290, 1356, 1359, 1375, 1383, 1395, 1419, 1424, 1429, 1464, 1471, 1521, 1529, 1546, 1554, 1568, 1581, 1620, 1631, 1638, 1641, 1667, 1675, 2969, 2974, 3188, 3190, 3203, 3203, 3224, 3224, 3278, 3289, 3361, 3383], "q = (1/2, 1/2, 0)": [36, 48, 54, 61, 68, 73, 90, 90, 96, 100, 110, 114, 116, 122, 126, 129, 137, 137, 149, 157, 169, 171, 178, 181, 184, 185, 208, 213, 231, 240, 248, 250, 263, 274, 289, 290, 325, 332, 388, 392, 394, 402, 455, 460, 462, 468, 503, 505, 549, 552, 574, 575, 620, 626, 688, 694, 741, 742, 747, 753, 768, 773, 780, 781, 802, 805, 812, 814, 827, 827, 894, 906, 912, 912, 925, 925, 940, 942, 955, 955, 998, 1000, 1019, 1020, 1128, 1128, 1146, 1151, 1259, 1267, 1280, 1285, 1359, 1361, 1374, 1395, 1396, 1402, 1426, 1426, 1465, 1468, 1525, 1530, 1552, 1553, 1558, 1564, 1620, 1623, 1640, 1640, 1669, 1670, 2970, 2978, 3188, 3190, 3203, 3203, 3224, 3224, 3276, 3282, 3366, 3374], "q = (1/2, 0, 1/2)": [40, 48, 52, 60, 68, 79, 83, 86, 95, 106, 116, 116, 119, 119, 130, 130, 135, 139, 146, 152, 164, 167, 168, 186, 196, 199, 205, 213, 223, 230, 243, 250, 266, 280, 282, 300, 330, 333, 387, 392, 394, 398, 457, 460, 465, 466, 500, 500, 552, 552, 575, 576, 626, 626, 691, 695, 729, 732, 757, 762, 765, 771, 780, 785, 802, 806, 815, 815, 818, 823, 896, 901, 909, 913, 924, 924, 940, 943, 956, 956, 999, 1000, 1020, 1020, 1129, 1131, 1146, 1151, 1257, 1265, 1281, 1285, 1357, 1360, 1384, 1391, 1395, 1398, 1425, 1430, 1465, 1469, 1522, 1529, 1551, 1553, 1560, 1564, 1622, 1622, 1639, 1640, 1670, 1670, 2967, 2982, 3188, 3190, 3203, 3203, 3224, 3224, 3279, 3287, 3364, 3365], "q = (1/2, 1/2, 1/2)": [42, 46, 54, 56, 58, 77, 88, 94, 97, 99, 106, 111, 121, 121, 124, 130, 139, 139, 148, 152, 166, 167, 172, 176, 198, 200, 212, 212, 221, 222, 241, 251, 270, 280, 282, 301, 330, 335, 381, 390, 403, 403, 456, 458, 458, 470, 501, 502, 551, 552, 574, 575, 627, 628, 690, 695, 726, 729, 756, 760, 764, 770, 779, 786, 802, 806, 817, 821, 822, 826, 893, 902, 911, 913, 924, 924, 939, 941, 954, 955, 998, 1000, 1019, 1021, 1128, 1129, 1147, 1151, 1259, 1264, 1281, 1284, 1356, 1358, 1378, 1381, 1403, 1405, 1426, 1427, 1464, 1468, 1525, 1527, 1543, 1554, 1564, 1575, 1622, 1626, 1638, 1639, 1670, 1671, 2969, 2973, 3188, 3190, 3203, 3203, 3224, 3224, 3277, 3288, 3366, 3373]}, "dispersion_cm-1": {"(ζ, 0, 0)": {"ζ = 0": [0, 0, 0, 47, 61, 74, 79, 84, 96, 97, 104, 107, 112, 124, 125, 129, 131, "…", 3224, 3278, 3279, 3360, 3369], "ζ = 1/4*": [20, 25, 34, 49, 57, 70, 84, 86, 93, 100, 106, 114, 118, 125, 128, "…", 3224, 3277, 3281, 3361, 3368], "ζ = 1/2": [31, 42, 45, 49, 54, 66, 84, 90, 92, 98, 114, 118, 121, 124, 129, "…", 3224, 3276, 3282, 3364, 3364]}, "(0, ζ, 0)": {"ζ = 0": [0, 0, 0, 47, 61, 74, 76, 84, 93, 97, 99, 107, 112, 124, 126, 129, 141, "…", 3224, 3278, 3281, 3360, 3385], "ζ = 1/4*": [18, 29, 47, 55, 61, 71, 73, 87, 93, 97, 102, 111, 113, 118, 125, "…", 3224, 3276, 3283, 3360, 3385], "ζ = 1/2": [28, 45, 45, 58, 64, 71, 73, 93, 93, 103, 106, 108, 114, 118, 125, "…", 3224, 3275, 3284, 3361, 3386]}, "(0, 0, ζ)": {"ζ = 0": [0, 0, 0, 47, 61, 74, 81, 84, 94, 97, 107, 112, 113, 124, 124, 129, 137, "…", 3224, 3278, 3297, 3360, 3370], "ζ = 1/4*": [14, 29, 43, 52, 66, 71, 84, 85, 88, 99, 105, 108, 114, 120, 124, "…", 3224, 3279, 3297, 3360, 3370], "ζ = 1/2": [26, 35, 49, 53, 69, 71, 84, 87, 91, 95, 108, 112, 115, 118, 124, "…", 3224, 3224, 3279, 3296, 3360, 3370]}}, "density_of_states": {"bin_width_cm-1": 200, "percent_of_modes": [20, 12, 9, 10, 14, 5, 7, 9, 5, 0, 0, 0, 0, 0, 2, 2, 6]}, "mean_frequency_cm-1": 961, "mean_frequency_by_element_cm-1": {"Pb": 73, "H": 1673, "C": 906, "O": 472}, "debye_temperature_of_the_mean_frequency_K": 1844, "widest_gap_cm-1": 1291, "branch_groups": [{"branches": 36, "range_cm-1": [0, 301], "kinetic_energy_percent": {"O": 53, "C": 26, "Pb": 17}}, {"branches": 2, "range_cm-1": [325, 338], "kinetic_energy_percent": {"O": 74, "C": 18}}, {"branches": 4, "range_cm-1": [378, 408], "kinetic_energy_percent": {"O": 73, "C": 24}}, {"branches": 4, "range_cm-1": [455, 470], "kinetic_energy_percent": {"C": 51, "O": 42}}, {"branches": 2, "range_cm-1": [499, 505], "kinetic_energy_percent": {"C": 51, "O": 43}}, {"branches": 2, "range_cm-1": [547, 555], "kinetic_energy_percent": {"C": 67, "O": 24}}, {"branches": 2, "range_cm-1": [573, 576], "kinetic_energy_percent": {"C": 65, "O": 26}}, {"branches": 2, "range_cm-1": [620, 628], "kinetic_energy_percent": {"C": 56, "O": 29, "H": 15}}, {"branches": 2, "range_cm-1": [688, 695], "kinetic_energy_percent": {"C": 63, "H": 35}}, {"branches": 8, "range_cm-1": [726, 788], "kinetic_energy_percent": {"H": 50, "C": 33, "O": 17}}, {"branches": 6, "range_cm-1": [800, 832], "kinetic_energy_percent": {"C": 39, "H": 36, "O": 25}}, {"branches": 6, "range_cm-1": [891, 926], "kinetic_energy_percent": {"H": 70, "C": 28}}, {"branches": 2, "range_cm-1": [938, 944], "kinetic_energy_percent": {"H": 68, "C": 30}}, {"branches": 2, "range_cm-1": [951, 957], "kinetic_energy_percent": {"C": 50, "O": 43}}, {"branches": 2, "range_cm-1": [997, 1002], "kinetic_energy_percent": {"C": 59, "O": 29, "H": 12}}, {"branches": 2, "range_cm-1": [1019, 1021], "kinetic_energy_percent": {"C": 89}}, {"branches": 2, "range_cm-1": [1127, 1131], "kinetic_energy_percent": {"H": 68, "C": 26}}, {"branches": 2, "range_cm-1": [1146, 1151], "kinetic_energy_percent": {"H": 56, "C": 31, "O": 13}}, {"branches": 2, "range_cm-1": [1257, 1267], "kinetic_energy_percent": {"H": 78, "C": 21}}, {"branches": 2, "range_cm-1": [1278, 1291], "kinetic_energy_percent": {"C": 67, "O": 25}}, {"branches": 2, "range_cm-1": [1355, 1363], "kinetic_energy_percent": {"C": 68, "H": 21, "O": 11}}, {"branches": 6, "range_cm-1": [1374, 1434], "kinetic_energy_percent": {"C": 72, "O": 15, "H": 13}}, {"branches": 2, "range_cm-1": [1464, 1472], "kinetic_energy_percent": {"C": 81, "H": 12}}, {"branches": 2, "range_cm-1": [1520, 1531], "kinetic_energy_percent": {"H": 46, "C": 45}}, {"branches": 4, "range_cm-1": [1542, 1589], "kinetic_energy_percent": {"C": 70, "O": 24}}, {"branches": 2, "range_cm-1": [1618, 1631], "kinetic_energy_percent": {"C": 89}}, {"branches": 2, "range_cm-1": [1638, 1642], "kinetic_energy_percent": {"C": 85, "H": 14}}, {"branches": 2, "range_cm-1": [1667, 1675], "kinetic_energy_percent": {"H": 90}}, {"branches": 2, "range_cm-1": [2966, 3015], "kinetic_energy_percent": {"H": 94}}, {"branches": 2, "range_cm-1": [3188, 3191], "kinetic_energy_percent": {"H": 92}}, {"branches": 2, "range_cm-1": [3203, 3203], "kinetic_energy_percent": {"H": 92}}, {"branches": 2, "range_cm-1": [3224, 3224], "kinetic_energy_percent": {"H": 92}}, {"branches": 2, "range_cm-1": [3274, 3300], "kinetic_energy_percent": {"H": 94}}, {"branches": 2, "range_cm-1": [3360, 3388], "kinetic_energy_percent": {"H": 94}}], "zero_point_energy_meV_per_atom": 178.8, "vibrational_free_energy_meV_per_atom": {"50 K": 179, "100 K": 177, "200 K": 171, "298 K": 160, "600 K": 105, "1000 K": -8}, "vibrational_entropy_J_per_K_mol_atoms": {"50 K": 1.4, "100 K": 4.0, "200 K": 8.5, "298 K": 12.4, "600 K": 22.2, "1000 K": 31.8}, "isochoric_heat_capacity_J_per_K_mol_atoms": {"50 K": 2.4, "100 K": 5.0, "200 K": 8.4, "298 K": 11.1, "600 K": 17.0, "1000 K": 20.5}, "isochoric_specific_heat_at_298_K_J_per_g_K": 0.577, "mean_on_site_force_constant_N_per_m": {"Pb": 93, "H": 235, "C": 800, "O": 434}, "rms_displacement_along_one_axis_at_298_K_Å": {"Pb": 0.118, "H": 0.174, "C": 0.112, "O": 0.14}, "rms_displacement_along_one_axis_at_0_K_Å": {"Pb": 0.038, "H": 0.132, "C": 0.058, "O": 0.07}, "rms_displacement_by_axis_at_298_K_Å": {"Pb": {"a": 0.145, "b": 0.103, "c": 0.104}, "H": {"a": 0.212, "b": 0.154, "c": 0.154}, "C": {"a": 0.132, "b": 0.102, "c": 0.105}, "O": {"a": 0.181, "b": 0.116, "c": 0.116}}}, "ground_state": {"method": "r²SCAN+rVV10", "program": "dft", "energy_above_hull_meV_per_atom": 140, "magnetic_order": "none"}, "notes_on_the_results": {"notes": ["The zone's boundary is listed only where a wave doubles the cell. The softest mode there has 66% of its kinetic energy on Pb and 24% on O, and moves the atoms mostly along a.", "The remaining notes are on the crystal's structure and ground state.", "Its volume ends 6% smaller than in the measured structure from which it began. The calculation leaves out thermal and zero-point expansion."]}, "run_times": {"this_property": ["r²SCAN+rVV10 single point, 568 runs: from 9 s (42 atoms, 4×4×4 k-mesh) to 76 s (84 atoms, 32 k-points) on 16 vCPUs, summing to 3.9 h.", "r²SCAN DFPT permittivity and Born charges with their ground state (42 atoms, 30 k-points, further k-points of its own for the field's response): 16 s on 16 vCPUs (AMD EPYC).", "phonopy, phonon spectrum and thermal properties from given force constants (42 atoms): 81 s on 4 vCPUs (Intel Xeon).", "phonopy, phonon density of states from given force constants (42 atoms): 23 s on 4 vCPUs (Intel Xeon).", "phonopy, phonon dispersion from given force constants (42 atoms): 3 s on 4 vCPUs (Intel Xeon).", "Together these used 63 vCPU-hours."]}}